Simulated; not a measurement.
{"material": "amorphous Ge₁₀Te₇₇Se₁₃", "nominal_atomic_percent": {"Ge": 10.0, "Se": 13.0, "Te": 77.0}, "how_its_cells_were_made": "A learned potential (a NEP) cooled 6 melts of about 100 atoms (starting temperature 1200 K) at 0.7 K/ps, under 0.3 GPa, and another, PET-MAD, annealed them. VASP, in r²SCAN+rVV10 without spin, then relaxed each glass's atoms and volume at 0 K. The melts were cooled under a load, which was chosen to bring six trial glasses near their measured densities. So fast a quench leaves more disorder than a real glass has, and the composition may really crystallise or unmix.", "cell": "Number 5 of 6. One cell's values scatter about the glass's.", "atoms_in_the_cell": {"Ge": 10, "Se": 13, "Te": 77}, "structure": {"method": "A learned potential's quench, last relaxed in r²SCAN+rVV10 by our DFT code.", "cubic_cell_side_angstrom": 15.304, "positions_angstrom": {"Ge": [[11.31, 14.1, 1.28], [12.66, 7.61, 3.69], [8.1, 9.02, 1.23], [13.8, 1.51, 5.55], [12.41, 9.48, 10.68], [9.28, 6.2, 3.37], [9.77, 12.45, 9.56], [14.07, 0.17, 2.25], [15.18, 1.12, 9.99], [12.54, 14.18, 8.18]], "Se": [[9.93, 7.5, 1.47], [14.78, 11.6, 12.99], [14.82, 14.4, 8.69], [11.87, 0.49, 6.53], [10.85, 11.17, 11.35], [12.84, 6.17, 1.8], [15.11, 15.18, 4.38], [12.58, 11.85, 7.83], [11.95, 9.75, 2.82], [6.99, 6.57, 4.03], [10.76, 14.64, 9.77], [9.42, 4.02, 2.58], [11.82, 0.97, 2.3]], "Te": [[7.86, 13.33, 0.59], [7.79, 10.43, 3.46], [9.3, 2.34, 10.81], [6.42, 7.97, 12.75], [4.04, 9.09, 2.8], [14.18, 9.75, 6.37], [5.85, 13.58, 13.85], [2.24, 14.24, 11.86], [7.28, 1.26, 1.34], [9.08, 10.42, 14.55], [13.43, 11.37, 4.17], [1.82, 3.38, 4.83], [2.96, 5.91, 6.09], [9.24, 8.14, 12.99], [2.98, 11.43, 0.51], [7.42, 12.28, 10.74], [6.53, 3.83, 2.0], [10.86, 6.76, 5.36], [8.36, 4.72, 11.79], [3.51, 13.45, 4.34], [1.02, 5.25, 14.19], [2.31, 10.34, 4.7], [9.79, 11.6, 7.1], [6.2, 14.65, 10.14], [0.12, 2.96, 7.04], [0.96, 3.7, 11.48], [9.26, 4.67, 14.47], [10.11, 13.91, 14.26], [5.96, 7.81, 0.37], [13.74, 13.19, 1.01], [14.86, 0.24, 12.57], [9.05, 4.93, 7.9], [3.23, 11.85, 9.16], [4.54, 0.73, 3.62], [3.76, 7.93, 8.21], [12.43, 1.93, 13.01], [4.68, 10.39, 7.22], [12.95, 2.45, 9.22], [7.17, 12.51, 6.4], [1.01, 6.84, 1.39], [4.99, 4.08, 9.81], [4.54, 1.87, 6.09], [7.2, 1.15, 7.01], [4.91, 4.08, 13.74], [14.72, 10.28, 9.68], [3.84, 3.4, 0.91], [4.94, 12.21, 2.4], [9.34, 1.95, 14.7], [12.52, 3.31, 4.2], [4.41, 10.48, 11.27], [13.06, 13.35, 12.08], [4.41, 0.13, 0.06], [2.2, 9.57, 12.74], [7.25, 8.54, 5.6], [2.55, 4.96, 8.72], [2.49, 0.53, 9.45], [3.35, 6.35, 2.75], [7.66, 8.09, 9.89], [11.25, 7.65, 9.21], [13.59, 6.37, 8.54], [12.62, 8.14, 12.95], [9.89, 12.76, 2.99], [0.3, 1.7, 0.73], [0.8, 8.19, 10.83], [8.22, 14.68, 4.96], [7.47, 0.73, 12.24], [13.61, 10.13, 14.69], [14.96, 7.51, 4.9], [13.45, 4.64, 10.81], [3.63, 2.24, 11.61], [14.73, 4.72, 2.92], [1.99, 13.92, 14.98], [8.57, 3.26, 5.81], [13.59, 3.31, 15.13], [3.41, 6.44, 13.31], [0.56, 11.23, 2.65], [6.5, 6.49, 7.97]]}}, "density": {"method": "The volume that VASP's r²SCAN+rVV10 gave after the learned potential's quench.", "known_error": "It was about 4% under the measured density in 32 chalcogenide glasses and films.", "g_per_cm3": 5.36}, "thermal_conductivity": {"method": "Calculated by the harmonic theory of Allen and Feldman, in r²SCAN+rVV10 without spin, by our plane-wave PAW DFT code. That relaxed the cell's atoms again at its volume, to 0.003 eV/Å, and found its force constants by perturbation theory, at 300 eV and Γ. They were interpolated to 4×4×4 wavevectors. The long-ranged forces of the Born charges are left out in this cell, where the filled and empty levels at that k-point, which may be a defect's, lie within 0.5 eV, and the levels there are smeared by 0.05 eV. A mode's diffusivity sums its couplings to the others by the heat flux, and we gave that sum's delta function a Gaussian's standard deviation of 0.27 meV, which is four spacings of the lower half of the modes. The modes have Bose–Einstein statistics, and the structure is frozen at every temperature. Anharmonicity, the long free paths of sound waves, any electrons' heat and a film's interfaces are left out.", "known_error": "It usually reads low, and it failed its check on changes. For about 35 chalcogenide glasses and films at room temperature, it gave a median of about 0.75 of the measured value, and 0.6 to 1.15 for eight in ten. Most bulk selenides read about 0.7, as did Ge₂Sb₂Te₅, the best-measured film, while one laboratory's films and two Te-rich glasses mostly read high. It followed the changes among bulk Ge–Ga–Se glasses, but among like tellurides it did worse than assuming none. Other temperatures are unchecked, and many such glasses soften or crystallise below 600 K.", "cautions": ["Some of these results are doubtful; see the notes after them."], "at_300_k_w_per_m_k": 0.131, "along_x_y_and_z_at_300_k_w_per_m_k": [0.124, 0.138, 0.13], "by_temperature_w_per_m_k": {"100 K": 0.125, "150 K": 0.129, "200 K": 0.13, "250 K": 0.131, "300 K": 0.131, "400 K": 0.131, "500 K": 0.131, "600 K": 0.132}, "notes_on_the_results": {"cautions": ["In this cell, some interpolated modes away from Γ are imaginary, and are left out."]}}, "run_times": ["r²SCAN+rVV10 relaxation, perturbation theory and Allen–Feldman sums in our DFT code (100 atoms): 3,430 s on 16 vCPUs (AMD EPYC)."]}